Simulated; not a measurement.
{"material": "amorphous Si₇₃Ba₁₇Al₁₀ oxynitride with 63% N", "family": "silicate glasses and oxynitrides", "design": {"base": "Si", "second": "Al", "second_percent": 10, "third": "Ba", "third_percent": 17, "fourth": null, "fourth_percent": 0, "nitrogen": 63}, "nominal_atomic_percent": {"Al": 4.25, "Ba": 7.22, "N": 36.23, "O": 21.28, "Si": 31.02}, "method": "One cell of this glass, which learned potentials quenched from the melt and DFT then relaxed. One cell's values scatter about the glass's. Springs kept the hot anions from pairing. So fast a quench leaves more disorder than a real glass has, and the composition may really crystallise or unmix. VASP then calculated the cells in r²SCAN+rVV10 at one k-point, without spin. A cell counts as relaxed if no force is over 0.15 eV/Å. A learned potential proposes how the ions follow a strain or a field, and directions in which it slides are pinned. That can leave one cell's modulus a fifth too high. The moduli are Voigt's averages, an upper bound. Neighbours are counted within 1.32 times the cation's usual distance to its three nearest anions, and their means are over the cations. The mean bond length averages each kind of bond's median. The formation energy is from the elements' crystals and molecules, whose runs had their own cutoff and k-meshes, with no correction. The electrons' responses are plain r²SCAN's. The spectrum is of independent electrons on a finer mesh, with the empty bands raised by HSE06's shift. Tauc's line is fitted where α is 30,000 to 200,000 per cm, and no gap is given where it ends well below the cells' lowest transitions. The index is at 633 nm, from ε∞ in a finite field, with that spectrum's dispersion.", "check_against_measurements": {"summary": "Against measurements on dense films and bulk glasses of oxides and oxynitrides, this method's mean error, and its root-mean-square error in a change, were: density 1% low and 5% (45 cases); Young's modulus 18% low and 21% (29 cases); index 1% high and 3% (34 cases); dielectric constant κ 3% low and 37% (76 cases); Tauc gap 13% low and 23% (31 cases, and 1 with no value). Over amorphous materials of all sorts, they were 1% high and 2% for 50 bond lengths, and 1% high and 13% for 53 coordination numbers. No formation energy or thermal conductivity was compared.", "properties": {"density": {"bar": "met", "least_change_taken_as_resolved": "12%"}, "Young's modulus": {"bar": "missed, with an error in a change of 21% (23% among films), against a bar of 11% and 64% for predicting no change", "least_change_taken_as_resolved": "26%"}, "refractive index": {"bar": "missed, with an error in a change of 4.1% among films, against a bar of 3.5% and 19% for predicting no change", "least_change_taken_as_resolved": "7%"}, "dielectric constant κ": {"bar": "missed, with an error in a change of 37% (45% among films), against a bar of 15% and 90% for predicting no change", "least_change_taken_as_resolved": "57%"}, "Tauc gap": {"bar": "missed, with an error in a change of 23%, against a bar of 9% and 39% for predicting no change", "least_change_taken_as_resolved": "26%"}, "mean bond length": {"bar": "missed, with an error in a change of 2.7% among films, against a bar of 2% and 22% for predicting no change", "least_change_taken_as_resolved": "4%"}, "mean coordination number": {"bar": "missed, with an error in a change of 13% (15% among films), against a bar of 10% and 69% for predicting no change", "least_change_taken_as_resolved": "17%"}}}, "atoms_in_the_cell": {"Al": 4, "Ba": 7, "N": 36, "O": 21, "Si": 31}, "density_g_per_cm3": 3.286, "youngs_modulus_gpa": 94.716, "mean_coordination": 4.429, "mean_bond_length_angstrom": 2.031, "formation_energy_ev_per_atom": -1.812, "static_dielectric_constant": 9.591, "refractive_index": 1.825, "tauc_gap_ev": 4.438, "bulk_modulus_gpa": 65.411, "shear_modulus_gpa": 37.626, "electronic_dielectric_constant": 3.244, "hse06_gap_between_levels_at_gamma_ev": 3.848, "failures": [], "structure_from_the_learned_potential": {"cubic_cell_side_angstrom": 11.238, "positions_angstrom": {"Al": [[4.354, 1.716, 7.858], [9.176, 11.094, 2.548], [4.138, 2.399, 3.37], [0.005, 1.2, 6.773]], "Ba": [[2.777, 0.35, 0.619], [9.826, 7.753, 6.293], [2.185, 7.627, 10.535], [0.978, 4.102, 1.629], [8.549, 6.803, 2.356], [8.503, 4.55, 10.61], [4.665, 6.902, 2.747]], "N": [[5.331, 4.161, 6.273], [10.12, 2.604, 6.29], [5.51, 10.632, 4.717], [5.239, 9.787, 7.524], [9.844, 1.121, 9.764], [6.455, 5.222, 8.595], [3.802, 0.738, 6.465], [7.081, 6.532, 6.074], [10.247, 10.871, 6.333], [5.186, 7.06, 10.453], [5.87, 2.145, 3.91], [1.184, 0.693, 5.491], [8.505, 2.951, 3.785], [2.915, 5.341, 6.579], [9.422, 1.347, 1.428], [7.672, 9.517, 5.856], [7.548, 10.873, 3.348], [4.149, 3.391, 1.856], [6.503, 5.008, 3.781], [10.543, 3.976, 8.77], [3.282, 0.677, 3.588], [7.124, 3.202, 1.646], [3.414, 9.472, 5.207], [7.084, 8.04, 8.425], [7.792, 1.108, 5.653], [0.475, 2.341, 11.007], [1.464, 5.705, 8.533], [7.789, 3.903, 6.373], [10.034, 6.836, 9.048], [0.616, 9.225, 4.608], [6.002, 2.432, 8.461], [7.946, 10.797, 7.949], [7.976, 7.495, 10.952], [11.139, 5.355, 6.297], [3.05, 2.948, 4.85], [0.258, 10.876, 0.487]], "O": [[2.131, 7.418, 3.945], [10.467, 0.131, 3.654], [3.228, 9.679, 9.629], [6.663, 8.179, 3.547], [1.553, 7.645, 6.548], [3.821, 4.957, 9.511], [9.186, 9.654, 9.868], [7.364, 0.579, 10.247], [4.036, 9.504, 2.385], [4.719, 0.502, 9.257], [10.725, 8.196, 11.2], [5.818, 4.487, 11.098], [9.661, 4.121, 1.596], [0.369, 5.496, 10.92], [9.587, 9.471, 1.931], [10.752, 6.948, 3.441], [5.905, 9.566, 10.149], [0.961, 8.665, 1.877], [5.372, 1.947, 11.16], [3.274, 3.198, 7.695], [0.78, 1.774, 8.219]], "Si": [[8.568, 10.993, 6.361], [4.47, 10.448, 6.162], [6.952, 9.478, 7.461], [6.698, 0.763, 4.338], [8.838, 2.81, 2.069], [4.685, 10.03, 9.162], [2.707, 1.252, 5.147], [8.614, 2.617, 5.472], [6.86, 3.42, 3.339], [3.979, 10.363, 3.705], [10.94, 9.427, 1.038], [11.089, 2.324, 9.426], [5.535, 3.244, 0.936], [1.345, 6.022, 6.809], [6.671, 5.025, 5.435], [0.655, 8.024, 3.341], [6.885, 6.585, 7.672], [6.071, 1.401, 9.819], [9.427, 8.018, 10.18], [2.868, 4.77, 8.241], [0.032, 10.824, 4.896], [2.046, 8.505, 5.229], [10.452, 4.053, 7.045], [6.454, 3.751, 7.523], [8.674, 11.153, 9.447], [10.614, 1.051, 0.191], [6.918, 9.564, 4.261], [11.164, 5.587, 9.384], [5.309, 5.496, 9.947], [6.559, 8.018, 10.183], [3.676, 3.921, 6.035]]}}, "structure_relaxed_by_dft": {"cubic_cell_side_angstrom": 11.2, "positions_angstrom": {"Al": [[4.369, 1.693, 7.845], [9.169, 11.06, 2.528], [4.099, 2.379, 3.343], [0.027, 1.217, 6.738]], "Ba": [[2.767, 0.299, 0.622], [9.839, 7.825, 6.371], [2.157, 7.537, 10.479], [0.908, 4.12, 1.683], [8.559, 6.752, 2.378], [8.461, 4.565, 10.625], [4.712, 6.908, 2.621]], "N": [[5.399, 4.147, 6.262], [10.105, 2.579, 6.222], [5.492, 10.574, 4.702], [5.203, 9.717, 7.52], [9.798, 1.128, 9.699], [6.459, 5.223, 8.597], [3.815, 0.726, 6.45], [7.148, 6.544, 6.092], [10.214, 10.837, 6.296], [5.167, 7.046, 10.474], [5.827, 2.127, 3.885], [1.213, 0.657, 5.48], [8.45, 2.91, 3.769], [2.871, 5.278, 6.522], [9.38, 1.349, 1.405], [7.639, 9.491, 5.855], [7.546, 10.84, 3.349], [4.11, 3.415, 1.864], [6.523, 5.005, 3.796], [10.359, 3.977, 8.715], [3.275, 0.659, 3.565], [7.074, 3.202, 1.639], [3.396, 9.424, 5.19], [7.069, 8.031, 8.451], [7.727, 1.109, 5.661], [0.422, 2.396, 10.946], [1.388, 5.623, 8.467], [7.914, 3.931, 6.431], [9.954, 6.832, 8.998], [0.611, 9.163, 4.548], [6.027, 2.412, 8.45], [7.917, 10.758, 7.943], [7.953, 7.473, 10.97], [10.964, 5.358, 6.262], [3.08, 2.922, 4.847], [0.248, 10.872, 0.451]], "O": [[2.183, 7.393, 3.874], [10.468, 0.163, 3.623], [3.199, 9.637, 9.642], [6.669, 8.139, 3.539], [1.523, 7.561, 6.487], [3.785, 5.022, 9.437], [9.146, 9.626, 9.879], [7.335, 0.564, 10.27], [4.042, 9.465, 2.357], [4.708, 0.494, 9.235], [10.711, 8.161, 11.158], [5.762, 4.443, 11.032], [9.599, 4.123, 1.625], [0.292, 5.466, 10.866], [9.602, 9.428, 1.943], [10.845, 6.84, 3.236], [5.878, 9.546, 10.156], [1.046, 8.694, 1.81], [5.311, 1.918, 11.149], [3.332, 3.18, 7.684], [0.775, 1.83, 8.179]], "Si": [[8.531, 10.964, 6.354], [4.451, 10.39, 6.152], [6.921, 9.441, 7.459], [6.664, 0.756, 4.324], [8.781, 2.791, 2.057], [4.659, 9.979, 9.157], [2.727, 1.235, 5.138], [8.607, 2.561, 5.438], [6.812, 3.407, 3.334], [3.968, 10.311, 3.689], [10.932, 9.412, 1.006], [11.0, 2.373, 9.359], [5.485, 3.235, 0.936], [1.266, 5.921, 6.733], [6.719, 5.055, 5.44], [0.715, 7.992, 3.247], [6.935, 6.581, 7.69], [6.056, 1.391, 9.821], [9.387, 7.988, 10.17], [2.816, 4.74, 8.193], [0.048, 10.78, 4.869], [2.04, 8.438, 5.191], [10.133, 4.084, 6.975], [6.487, 3.753, 7.543], [8.638, 11.119, 9.439], [10.57, 1.085, 0.162], [6.912, 9.528, 4.252], [11.054, 5.541, 9.319], [5.283, 5.499, 9.913], [6.543, 8.003, 10.202], [3.721, 3.895, 6.026]]}}, "run_times": ["melt and quench on the learned potential PET-MAD-S 1.6 (with VASP's single points, to correct its pressure), 6 runs (99 to 103 atoms): 6,977 to 12,894 s each on 4 vCPUs (AMD EPYC).", "r²SCAN+rVV10 relaxation in VASP, 6 runs (99 to 103 atoms): 420 to 992 s each on 16 vCPUs (AMD EPYC, Intel Xeon).", "r²SCAN response to a field in VASP, 4 runs (99 to 103 atoms): 1,147 to 1,786 s each on 16 vCPUs (AMD EPYC).", "r²SCAN+rVV10 force constants in VASP, 4 runs (99 to 103 atoms): 534 to 772 s each on 16 vCPUs (AMD EPYC).", "r²SCAN+rVV10 elastic constants in VASP, 6 runs (99 to 103 atoms): 680 to 1,007 s each on 16 vCPUs (AMD EPYC, Intel Xeon).", "HSE06 levels in VASP, 4 runs (99 to 103 atoms): 141 to 213 s each on 16 vCPUs (AMD EPYC, Intel Xeon).", "r²SCAN optical spectrum in VASP, 4 runs (99 to 103 atoms): 518 to 765 s each on 16 vCPUs (AMD EPYC, Intel Xeon)."]}